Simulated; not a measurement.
{"formula": "Ag8SnSe6", "space_group": "Pmn2_1", "property": "the band gap in LAK, TASK, mTASK or HLE17, semilocal stand-ins for a hybrid", "method": {"name": "a meta-GGA made for gaps, starting from the crystal as relaxed in r²SCAN", "program": "VASP 6.6.1", "settings": {"functional": "HLE17"}, "run_in": "HLE17", "in_general": "Each meta-GGA is self-consistent on the ground state's structure and magnetic order, without spin–orbit coupling. Against measured gaps, our mean signed errors for s–p semiconductors and for insulators over 4.5 eV were: TASK +0.1 and −0.5 eV, mTASK +0.4 and +0.5, LAK −0.2 and −2.4, HLE17 −0.3 and −1.7, and r²SCAN −0.6 and −2.5. All were low for oxides with empty d shells, and TASK averaged −0.7 in oxides and fluorides. VASP gives the levels, and our own scripts find the band edges. Any check in GPAW calls Libxc through a wrapper of our own for LAK and HLE17, and makes some of its PAW files afresh.", "caveats": ["HLE17's authors scaled its exchange and correlation empirically, partly to match semiconductors' measured band gaps, and this crystal may have been among those used."]}, "values": {"band_gap_in_HLE17_in_eV": 0.56, "excess_of_the_least_direct_gap_over_the_band_gap_in_HLE17_in_eV": 0}, "structure": {"cell": {"a": 8.057, "b": 7.843, "c": 11.028}, "sites": [["Ag", "2a", 0, 0.1224, 0], ["Ag", "2a", 0, 0.2096, 0.4288], ["Ag", "4b", 0.2181, 0.6663, 0.0978], ["Ag", "4b", 0.212, 0.612, 0.8244], ["Ag", "4b", 0.1921, 0.0338, 0.2226], ["Sn", "2a", 0, 0.7486, 0.475], ["Se", "2a", 0, 0.3128, 0.2031], ["Se", "2a", 0, 0.5007, 0.6225], ["Se", "2a", 0, 0.7915, 0.9561], ["Se", "2a", 0, 1.0051, 0.613], ["Se", "4b", 0.2405, 0.2538, 0.8479]], "relaxed_in": "r²SCAN", "starting_structure": "a measured one from the Crystallography Open Database"}, "notes_on_the_results": {"notes": ["Band gap in HLE17, by VASP, on the structure that r²SCAN gave: 0.56 eV, direct, at Γ.", "Band gap in r²SCAN itself, by our DFT code in the ground state: 0.37 eV, direct, at Γ."]}, "run_times": {"this_calculation": ["VASP, HLE17 ground state and band-edge search (30 atoms, 36 k-points): 52 min on 16 vCPUs (AMD EPYC)."]}}